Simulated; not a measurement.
{"formula": "Sr2YFe3O8", "space_group": "P4/mmm", "property": "lattice thermal conductivity", "of": {"temperature_K": 300}, "method": {"name": "the phonons' Boltzmann equation with three-phonon, four-phonon and isotope scattering but none by spins, and wave-like tunnelling between branches, on forces from r²SCAN+U", "program": "The DFT code, phono3py 4.13 and FourPhonon 1.3, with our own scripts for the force constants", "known_error": "In our test of r²SCAN near 300 K on 7 crystals with such strongly damped phonons, it was typically a factor of 1.4 from the measured value, and mostly too low. None of those was a metal or a magnet, or held hydrogen."}, "notes": ["The crystal is taken as perfectly ordered, and any mixing of its elements on one kind of site, as in a solid solution, would usually lower the conductivity, and greatly if their masses differ widely.", "The conductivity is a mean over directions, for the perfect lattice as it is at 0 K, whether or not that survives to this temperature.", "The force constants were fitted to the forces in 38 randomly displaced supercells, with Born charges found by perturbation theory with PBEsol+U, on the crystal as relaxed in that, with a U of 3.5 eV on Fe.", "The forces are those of the antiferromagnetic state that was calculated, at 0 K. Heat that the spins carry is left out, and so is their scattering of phonons. That scattering would lower the lattice's part, above all where the spins are disordered. In our test at 300 K, MnF₂, MnO and MnTe, and NiO and Fe₂O₃ with a U, came out at 0.7 to 1.4 times their measured conductivities, but Cr₂O₃ at 3.4 times.", "The strongest bonds set the cubic forces' share, which says little of a loosely held atom.", "The carriers' medians are weighted by the heat that each mode carries, and that of the free path needn't be the product of the other two. These medians follow whichever modes still carry the heat, so more scattering can raise them.", "Branches are counted from the lowest at each wavevector.", "The phonons' mesh has 845 wavevectors, and a listed mode's share of the heat is that of all its equivalent wavevectors together. The modes nearest Γ also stand for the longer waves that the mesh misses, so their shares, and those of the lowest frequencies, depend on the mesh.", "Tunnelling between branches is in the conductivity, and is left out of the shares of the heat and of the medians.", "An element's sites are numbered in the order in which the structure lists them.", "The heat capacity and the diffusivity too are the vibrations' alone.", "Wavevectors q are in the reciprocal axes of the conventional cell.", "The remaining notes are on the crystal's structure and ground state.", "In our tests on oxides, the gap in r²SCAN with a U missed measured ones by 0.5 eV on average, and was about as often too wide as too narrow.", "r²SCAN+U can choose the wrong magnetic order, or give one to a crystal that really has none."], "caution": "Some of these results are doubtful; see the notes after them.", "structure": {"cell": {"a": 3.862, "c": 11.723}, "sites": [["Sr", "2g", 0, 0, 0.3482], ["Y", "1a", 0, 0, 0], ["Fe", "1d", 0.5, 0.5, 0.5], ["Fe", "2h", 0.5, 0.5, 0.163], ["O", "2e", 0, 0.5, 0.5], ["O", "2h", 0.5, 0.5, 0.3199], ["O", "4i", 0, 0.5, 0.119]], "relaxed_in": "r²SCAN+U (U = 2.5 eV on Fe)", "starting_structure": "a calculated one from the Materials Project"}, "values": {"conductivity_W_per_m_K": 4.5, "conductivity_by_axis_W_per_m_K": {"a": 5.1, "b": 5.1, "c": 3.2}, "isotopically_pure_conductivity_W_per_m_K": 4.5, "conductivity_in_100_nm_grains_W_per_m_K": 3.4, "conductivity_by_axis_within_one_100_nm_grain_W_per_m_K": {"a": 4.0, "b": 4.0, "c": 2.4}, "frequency_below_which_heat_is_carried_in_100_nm_grains_cm-1": {"50%": 108, "90%": 377}, "percent_of_heat_by_the_lowest_three_branches_in_100_nm_grains": 40, "lattice_thermal_diffusivity_mm2_per_s": 1.7, "isochoric_heat_capacity_MJ_per_m3_K": 2.69, "heat_carriers": {"median_free_path_nm": 16, "median_speed_km_per_s": 3.3, "median_lifetime_ps": 4.6, "percent_of_heat_capacity_that_carries_half_the_heat": 0.89}, "frequency_below_which_heat_is_carried_cm-1": {"50%": 77, "90%": 348}, "percent_of_heat_by_frequency_cm-1": {"0 to 50": 34, "50 to 100": 27, "100 to 150": 11, "150 to 200": 6, "200 to 250": 5, "250 to 300": 5, "300 to 350": 4, "350 to 400": 3, "400 to 450": 2, "over 450": 4}, "percent_of_heat_by_branch": {"1": 16, "2": 21, "3": 17, "4": 5, "5": 5, "6": 1, "7 to 42": 35}, "modes_that_carry_the_most_heat": [{"branch": 3, "at": "q = (1/13, 0, 0)", "equivalent_wavevectors": 4, "frequency_cm-1": 46, "speed_km_per_s": 6.8, "lifetime_ps": 22, "percent_of_heat": 6.0}, {"branch": 2, "at": "q = (1/13, 0, 0)", "equivalent_wavevectors": 4, "frequency_cm-1": 31, "speed_km_per_s": 4.5, "lifetime_ps": 37, "percent_of_heat": 4.3}, {"branch": 3, "at": "q = (1/13, 0, 1/5)", "equivalent_wavevectors": 8, "frequency_cm-1": 55, "speed_km_per_s": 5.8, "lifetime_ps": 13, "percent_of_heat": 4.2}, {"branch": 2, "at": "q = (1/13, 0, 1/5)", "equivalent_wavevectors": 8, "frequency_cm-1": 36, "speed_km_per_s": 4.1, "lifetime_ps": 25, "percent_of_heat": 3.8}, {"branch": 1, "at": "q = (1/13, 0, 0)", "equivalent_wavevectors": 4, "frequency_cm-1": 23, "speed_km_per_s": 3.3, "lifetime_ps": 50, "percent_of_heat": 3.2}, {"branch": 2, "at": "q = (0, 0, 1/5)", "equivalent_wavevectors": 2, "frequency_cm-1": 19, "speed_km_per_s": 3.4, "lifetime_ps": 73, "percent_of_heat": 1.9}, {"branch": 1, "at": "q = (0, 0, 1/5)", "equivalent_wavevectors": 2, "frequency_cm-1": 19, "speed_km_per_s": 3.4, "lifetime_ps": 73, "percent_of_heat": 1.9}, {"branch": 1, "at": "q = (1/13, 0, 1/5)", "equivalent_wavevectors": 8, "frequency_cm-1": 30, "speed_km_per_s": 3.2, "lifetime_ps": 20, "percent_of_heat": 1.9}], "heat_capacity_weighted_anharmonic_linewidth_percent_of_frequency": 4.1, "cubic_forces_at_classical_thermal_displacements_percent_of_harmonic": 15, "four_phonon_percent_of_heat_carrying_phonons_scattering": 10, "tunnelling_percent_of_conductivity": 15}, "ground_state": {"method": "r²SCAN+U", "program": "dft", "energy_above_hull_meV_per_atom": 0, "magnetic_order": "antiferromagnetic"}, "notes_on_the_results": {"notes": ["The conductivity would be 10% higher without four-phonon scattering, and unchanged in the relaxation-time approximation.", "Our own correction for the longest sound waves, which phono3py's mesh samples poorly, gives 12% of the conductivity.", "The grains' walls are taken to scatter every phonon. The conductivity in grains includes 0.65 W/(m K) of tunnelling, which was calculated again with the walls' scattering added to the modes' widths. The values by axis within one grain include tunnelling.", "Tunnelling isn't calculated again for the mean values without four-phonon scattering and with one isotope of each element, but is held at 0.65 W/(m K).", "By the fitted force constants, the lowest optical mode at Γ is 78 cm⁻¹, moving the atoms mostly perpendicular to c, with 36% of its kinetic energy on Sr, 27% on Y, 19% on Fe (12% on Fe2) and 17% on O (13% on O3); and the lowest mode of the waves that double the cell, at X, is 39 cm⁻¹, with 59% of its kinetic energy on O (26% on O3 and 21% on O2), 21% on Sr and 13% on Y. Under 40 cm⁻¹ the fit can be off by tens of cm⁻¹, and can hide a weak instability. A mode can be low because its atoms are heavy, so these shares needn't show which atom is held most loosely.", "At 300 K its phonons are strongly damped. Heat then also shifts their frequencies, which is left out, and can change the value by a third or more.", "A separate calculation of its harmonic spectrum, by frozen waves, found no imaginary mode at its own wavevectors."]}, "run_times": {"this_property": ["Drawing of randomly displaced supercells: 2 s on 4 vCPUs (AMD EPYC).", "r²SCAN+U single point, 42 runs (spin-polarised): from 47 s (140 atoms, 3 k-points) to 4.8 min (140 atoms, 20 k-points) on 16 vCPUs, summing to 63 min.", "PBEsol+U single point (28 atoms, 25 k-points, spin-polarised): 16 s on 4 vCPUs (AMD EPYC).", "PBEsol+U single point (28 atoms, 147 k-points, spin-polarised): 16 s on 16 vCPUs (AMD EPYC).", "PBEsol+U relaxation (28 atoms, 25 k-points, spin-polarised, 7 steps): 12 s on 16 vCPUs (AMD EPYC).", "PBEsol+U single point with band energies, 2 runs (28 atoms, 147 k-points, spin-polarised): 18 s (bands at 16 k-points) and 22 s (bands at 33 k-points) on 16 vCPUs (AMD EPYC).", "PBEsol+U DFPT permittivity and Born charges with their ground state (28 atoms, 64 k-points, further k-points of its own for the field's response, spin-polarised): 1.8 min on 16 vCPUs (AMD EPYC).", "phono3py and FourPhonon, phonon Boltzmann transport with three-phonon scattering and randomly sampled four-phonon processes, after a fit of force constants to given forces (14 atoms, 845 three-phonon q-points): 5.2 min on 16 vCPUs (AMD EPYC).", "Together these used 19 vCPU-hours."]}}